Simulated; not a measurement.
{"material": "amorphous SiO₂/largely crystalline HfO₂ with an oxide layer of 50% In and 50% Sc", "family": "dipole layers between amorphous silica and largely crystalline hafnia", "design": {"dopant": "In", "codopant": "Sc", "share": 50}, "added_cations_1e14_per_cm2": {"In": 3.63, "Sc": 3.63}, "method": "Learned potentials made this structure. NEP89 quenched the two films, and PET-MAD relaxed them, and then, with every mass set to 25 u, melted the middle of the stack at 5000 K, held it at 3200 K for 4.5 ps, cooled it to 1400 K in 9 ps and then to 100 K, and relaxed it. r²SCAN at 500 eV (PAW, Γ point, dipole correction) then relaxed it for up to 12 steps, towards 0.12 eV/Å. Atoms tagged 0 stayed where the potentials put them, and those tagged 2 moved as one body. The undoped stacks' and crystalline oxides' values were calculated beforehand in the DFT code, with the same PAW files. A threshold shift is the vacuum step of a blank, which is the same stack with a layer of HfO₂, less this stack's.", "check_against_measurements": "This method missed its check: for six elements, differences between mean shifts were 0.32 V off, where 0.25 was allowed and predicting no change gives 0.44. That supports a large change's direction, and not its size. The other quantities are unchecked. No measured shift was compared for In. Measured with Sc alone, in other stacks: −0.05 V for a whole film of its oxide, with fixed charge taken out (Adachi et al., ECS Transactions 11(4), 157, 2007).", "limits": "There is no silicon channel, gate metal or fixed charge, and the layer was put at the interface by hand. The potentials have no explicit long-range electrostatics. PET-MAD's energies favour large dipoles more than r²SCAN's do, so it probably exaggerates differences between layers. The slab's free faces can set its gap. The melt's height is fixed by an assumed volume for each oxide, which the added thickness mostly repeats.", "note": "This is one small glass. Its step scatters from glass to glass by 0.6 to 1.2 V, depending on the layer, so only the mean of many is a prediction. A state's shares are as the DFT code divides it among the atoms, and another division would give other shares.", "zero_of_the_shifts": "The blank only adds HfO₂ to HfO₂, which should shift nothing, yet its vacuum step lies 0.26 ± 0.05 V from that of the stack with no layer, for an unknown cause. So the zero of these shifts is unsure by about that much, and those from the blank were mostly more negative than the measured ones. This layer's mean shift is negative from the blank and positive from the stack with no layer, so the calculation doesn't show which way it moves a threshold.", "threshold_shift_of_all_cells_V": {"mean": -0.08, "standard_error": 0.066, "cells": 127, "mean_from_the_stack_with_no_layer": 0.192}, "r2SCAN": {"vacuum_step_hafnia_less_silica_eV": -1.832, "slab_gap_eV": 3.002, "highest_filled_state_shares": {"Si": 0.02, "O": 0.94, "Hf": 0.01, "In": 0.01, "Sc": 0.02}, "lowest_empty_state_shares": {"Si": 0.04, "O": 0.52, "Hf": 0.03, "In": 0.39, "Sc": 0.03}, "threshold_shift_V": -0.1, "largest_force_left_eV_per_angstrom": 0.089, "dopants": {"In": {"effective_coordination_number": 4.91, "oxygen_bond_angstrom": 2.137, "share_of_its_oxygens_on_Si": 0.18, "share_of_its_oxygens_on_Hf": 0.65}, "Sc": {"effective_coordination_number": 5.08, "oxygen_bond_angstrom": 2.08, "share_of_its_oxygens_on_Si": 0.3, "share_of_its_oxygens_on_Hf": 0.65}}, "Si_O_Si_bridges": 44, "oxygens_on_one_Si": 8, "O_O_bonds": 0}, "structure_from_the_learned_potentials": {"cell_angstrom": [10.5, 10.5, 29.0], "elements": "Si O O O O Si Si O O O Si O Si O O Si Si O Si Si O O O O O O O Si O O Si O O O O O O O Si O Si Si O O Si O Si O O O O Si O O O O Si O O O Si O O Si O O Si O O Si Si Si O Hf Hf O O O O O O O O Hf O Hf O O O O O Hf O Hf O Hf O O O O O Hf Hf O O Hf Hf O O O O O Hf Hf O O O O Hf Hf O O O O Hf Hf O O O O Hf Hf O O Hf Hf O Hf Hf O O O Hf O In O O Sc O In In O O O O In O Sc O O O O Sc Sc", "tags": "00000101101101110010101010110010110000110110010101101101111000011010010022122212111111222121212112212111221211122211112212211211122222211221221111111111111111111111", "positions_angstrom": [[2.89, 8.423, 5.918], [7.888, 6.806, 6.266], [8.286, 2.009, 7.244], [9.665, 8.575, 5.77], [4.387, 8.602, 5.342], [9.273, 1.51, 14.923], [6.776, 9.222, 8.799], [4.078, 3.564, 9.909], [4.112, 6.44, 14.601], [8.072, 8.752, 7.935], [10.312, 0.111, 12.372], [10.423, 6.037, 10.755], [1.938, 3.24, 6.985], [6.706, 10.414, 9.824], [1.995, 4.12, 16.3], [9.24, 5.192, 9.982], [1.843, 8.073, 8.459], [3.144, 2.26, 6.505], [7.507, 9.186, 12.798], [1.388, 6.0, 6.46], [5.73, 1.945, 10.785], [4.971, 0.527, 5.753], [3.196, 8.371, 12.42], [1.742, 9.541, 5.56], [10.06, 4.376, 12.611], [8.966, 5.626, 8.454], [7.835, 5.606, 10.668], [9.017, 4.374, 13.872], [0.643, 9.047, 7.918], [0.4, 2.81, 6.681], [10.465, 2.153, 10.161], [2.182, 4.626, 6.222], [5.459, 6.06, 11.52], [10.321, 0.583, 14.017], [7.006, 9.18, 5.508], [5.868, 2.868, 6.197], [1.496, 6.551, 7.991], [10.315, 5.756, 6.162], [2.688, 9.346, 11.289], [6.444, 7.815, 9.642], [8.16, 8.385, 6.341], [5.602, 0.315, 10.978], [7.717, 1.13, 14.688], [10.125, 0.452, 6.29], [8.85, 5.644, 6.831], [1.546, 2.274, 10.608], [0.329, 9.528, 6.38], [2.191, 8.478, 9.98], [4.987, 1.571, 8.256], [9.68, 3.59, 9.971], [1.275, 6.149, 13.351], [9.874, 1.693, 7.262], [9.832, 1.339, 11.42], [4.023, 10.326, 10.89], [2.157, 7.042, 5.482], [7.331, 7.759, 12.068], [6.744, 6.81, 10.892], [2.029, 4.683, 11.206], [9.054, 9.595, 12.382], [5.635, 9.435, 7.672], [4.702, 1.822, 6.664], [6.578, 3.609, 8.558], [3.113, 8.473, 7.535], [0.751, 5.365, 12.02], [1.281, 10.094, 11.873], [1.97, 3.516, 8.57], [2.457, 3.547, 10.111], [10.328, 1.296, 8.747], [8.047, 4.34, 6.367], [5.381, 2.729, 9.374], [7.188, 3.207, 7.089], [5.518, 9.542, 6.059], [3.609, 2.14, 21.83], [0.108, 0.67, 23.223], [3.652, 10.402, 16.077], [7.104, 2.14, 21.834], [5.354, 4.627, 23.6], [5.359, 7.069, 23.651], [5.349, 0.84, 19.907], [5.36, 9.877, 23.596], [9.011, 8.781, 19.955], [5.808, 6.13, 16.835], [7.108, 3.523, 18.043], [3.604, 10.202, 19.536], [8.73, 5.993, 19.259], [0.081, 4.797, 19.45], [0.105, 4.668, 21.643], [0.103, 7.391, 21.838], [0.114, 9.919, 21.639], [1.898, 8.784, 20.032], [1.861, 9.874, 23.594], [5.224, 7.693, 17.896], [3.606, 4.669, 21.644], [3.624, 4.982, 19.534], [0.106, 2.143, 21.837], [7.073, 4.923, 19.561], [0.171, 6.118, 17.715], [3.607, 7.389, 21.84], [8.854, 4.628, 23.598], [8.872, 3.517, 19.974], [7.111, 7.387, 21.831], [0.228, 10.14, 19.622], [0.685, 5.516, 15.803], [0.057, 3.289, 17.997], [1.861, 1.816, 23.646], [3.609, 0.67, 23.221], [5.473, 2.204, 18.484], [8.853, 7.072, 23.658], [5.172, 8.765, 19.85], [3.322, 8.948, 17.904], [7.017, 0.962, 17.757], [3.613, 9.914, 21.639], [7.107, 5.921, 23.227], [8.855, 3.258, 22.125], [5.351, 3.55, 20.042], [1.945, 3.577, 19.784], [5.0, 3.982, 14.697], [3.489, 6.32, 17.904], [7.106, 0.672, 23.225], [8.856, 8.507, 22.122], [4.738, 1.068, 14.995], [1.854, 4.624, 23.599], [8.861, 9.88, 23.59], [3.944, 3.643, 17.924], [2.067, 2.518, 17.775], [1.856, 8.505, 22.122], [9.533, 3.065, 14.725], [9.099, 0.829, 19.423], [1.692, 7.153, 16.022], [5.354, 1.821, 23.653], [5.356, 3.26, 22.125], [5.36, 8.506, 22.124], [1.85, 7.066, 23.652], [7.107, 9.917, 21.642], [0.102, 5.92, 23.228], [8.761, 2.256, 18.152], [3.894, 1.081, 17.847], [1.857, 3.258, 22.123], [3.604, 5.919, 23.23], [9.144, 8.897, 16.238], [8.855, 1.82, 23.652], [7.108, 4.665, 21.643], [1.848, 7.489, 18.242], [5.449, 6.076, 19.54], [6.139, 2.377, 14.337], [7.427, 4.173, 13.549], [1.762, 0.983, 16.532], [0.46, 9.918, 16.008], [7.232, 8.942, 14.329], [7.126, 10.023, 19.522], [9.047, 7.714, 18.005], [5.25, 9.144, 16.375], [1.781, 0.889, 19.334], [7.121, 8.534, 17.977], [0.477, 9.038, 17.929], [5.596, 5.544, 13.446], [1.764, 6.077, 19.729], [2.609, 7.596, 14.09], [2.231, 9.428, 15.028], [6.375, 10.319, 12.314], [9.561, 1.144, 16.479], [9.389, 5.562, 14.899], [7.242, 9.72, 16.082], [4.217, 5.153, 16.209]]}, "structure_after_r2SCAN": {"cell_angstrom": [10.5, 10.5, 29.0], "elements": "Si O O O O Si Si O O O Si O Si O O Si Si O Si Si O O O O O O O Si O O Si O O O O O O O Si O Si Si O O Si O Si O O O O Si O O O O Si O O O Si O O Si O O Si O O Si Si Si O Hf Hf O O O O O O O O Hf O Hf O O O O O Hf O Hf O Hf O O O O O Hf Hf O O Hf Hf O O O O O Hf Hf O O O O Hf Hf O O O O Hf Hf O O O O Hf Hf O O Hf Hf O Hf Hf O O O Hf O In O O Sc O In In O O O O In O Sc O O O O Sc Sc", "tags": "00000101101101110010101010110010110000110110010101101101111000011010010022122212111111222121212112212111221211122211112212211211122222211221221111111111111111111111", "positions_angstrom": [[2.89, 8.423, 5.918], [7.888, 6.806, 6.266], [8.286, 2.009, 7.244], [9.665, 8.575, 5.77], [4.387, 8.602, 5.342], [9.597, 1.4, 14.803], [6.776, 9.222, 8.799], [4.126, 3.54, 9.889], [4.44, 6.307, 14.411], [8.072, 8.752, 7.935], [10.487, 0.07, 12.24], [10.513, 6.034, 10.751], [1.938, 3.24, 6.985], [6.805, 10.415, 9.816], [2.415, 4.028, 16.072], [9.315, 5.205, 9.97], [1.843, 8.073, 8.459], [3.144, 2.26, 6.505], [7.7, 9.194, 12.668], [1.388, 6.0, 6.46], [5.826, 1.962, 10.774], [4.971, 0.527, 5.753], [3.414, 8.304, 12.255], [1.742, 9.541, 5.56], [10.301, 4.284, 12.562], [8.966, 5.626, 8.454], [7.924, 5.625, 10.674], [9.29, 4.269, 13.841], [0.643, 9.047, 7.918], [0.4, 2.81, 6.681], [10.525, 2.171, 10.136], [2.182, 4.626, 6.222], [5.556, 6.013, 11.464], [10.602, 0.484, 13.867], [7.006, 9.18, 5.508], [5.868, 2.868, 6.197], [1.496, 6.551, 7.991], [10.315, 5.756, 6.162], [2.844, 9.329, 11.209], [6.403, 7.79, 9.565], [8.16, 8.385, 6.341], [5.728, 0.334, 10.974], [8.043, 1.032, 14.599], [10.125, 0.452, 6.29], [8.85, 5.644, 6.831], [1.608, 2.278, 10.593], [0.329, 9.528, 6.38], [2.257, 8.465, 9.95], [4.987, 1.571, 8.256], [9.745, 3.605, 9.955], [1.474, 6.067, 13.315], [9.874, 1.693, 7.262], [9.93, 1.338, 11.394], [4.165, 10.334, 10.853], [2.157, 7.042, 5.482], [7.398, 7.83, 11.892], [6.789, 6.81, 10.803], [2.162, 4.704, 11.139], [9.242, 9.546, 12.21], [5.635, 9.435, 7.672], [4.702, 1.822, 6.664], [6.578, 3.609, 8.558], [3.113, 8.473, 7.535], [0.9, 5.339, 11.961], [1.46, 10.089, 11.769], [1.97, 3.516, 8.57], [2.52, 3.535, 10.079], [10.328, 1.296, 8.747], [8.047, 4.34, 6.367], [5.42, 2.717, 9.362], [7.188, 3.207, 7.089], [5.518, 9.542, 6.059], [4.107, 1.993, 21.564], [0.607, 0.522, 22.957], [4.054, 10.261, 15.85], [7.603, 1.992, 21.569], [5.852, 4.48, 23.334], [5.858, 6.921, 23.385], [5.808, 0.699, 19.651], [5.859, 9.729, 23.33], [9.496, 8.628, 19.692], [6.227, 5.995, 16.499], [7.582, 3.361, 17.789], [4.077, 10.052, 19.27], [9.205, 5.837, 19.031], [0.563, 4.652, 19.196], [0.604, 4.52, 21.377], [0.601, 7.244, 21.572], [0.612, 9.771, 21.373], [2.379, 8.635, 19.776], [2.36, 9.726, 23.328], [5.682, 7.537, 17.603], [4.104, 4.521, 21.379], [4.109, 4.842, 19.279], [0.605, 1.995, 21.571], [7.554, 4.765, 19.302], [0.622, 5.966, 17.489], [4.105, 7.241, 21.574], [9.353, 4.48, 23.333], [9.35, 3.371, 19.726], [7.609, 7.239, 21.566], [0.712, 9.997, 19.367], [1.091, 5.398, 15.533], [0.532, 3.123, 17.776], [2.359, 1.668, 23.381], [4.108, 0.522, 22.956], [5.941, 2.053, 18.23], [9.351, 6.924, 23.392], [5.653, 8.618, 19.582], [3.768, 8.799, 17.649], [7.493, 0.79, 17.554], [4.111, 9.766, 21.374], [7.605, 5.774, 22.961], [9.353, 3.11, 21.859], [5.837, 3.4, 19.78], [2.445, 3.422, 19.529], [5.291, 3.781, 14.471], [3.952, 6.185, 17.671], [7.604, 0.524, 22.96], [9.355, 8.36, 21.857], [5.025, 0.913, 14.681], [2.353, 4.476, 23.333], [9.359, 9.733, 23.325], [4.415, 3.507, 17.665], [2.528, 2.388, 17.533], [2.354, 8.357, 21.857], [9.848, 2.96, 14.656], [9.587, 0.686, 19.208], [2.106, 7.021, 15.833], [5.853, 1.673, 23.387], [5.854, 3.112, 21.859], [5.858, 8.358, 21.858], [2.349, 6.918, 23.387], [7.606, 9.77, 21.376], [0.6, 5.772, 22.962], [9.23, 2.114, 17.951], [4.355, 0.949, 17.589], [2.356, 3.11, 21.857], [4.102, 5.772, 22.964], [9.594, 8.761, 15.991], [9.353, 1.672, 23.386], [7.606, 4.517, 21.378], [2.304, 7.34, 17.993], [5.944, 5.921, 19.246], [6.435, 2.182, 14.026], [7.73, 4.048, 13.445], [2.18, 0.854, 16.317], [0.866, 9.799, 15.776], [7.528, 8.855, 14.185], [7.595, 9.846, 19.265], [9.517, 7.544, 17.744], [5.706, 9.071, 16.188], [2.264, 0.739, 19.087], [7.59, 8.338, 17.731], [0.933, 8.895, 17.681], [5.963, 5.395, 13.33], [2.24, 5.916, 19.484], [2.954, 7.475, 13.924], [2.622, 9.3, 14.823], [6.574, 10.408, 12.302], [9.978, 0.981, 16.315], [9.665, 5.44, 14.875], [7.694, 9.61, 15.926], [4.588, 4.983, 15.984]]}, "run_times": ["melt and quench of 2 cells with the learned potential PET-MAD, 64 runs (164 atoms): 2,557 to 7,213 s each on 4 vCPUs (AMD EPYC, Intel Xeon).", "r²SCAN relaxation, 128 runs (164 atoms): 101 to 719 s each on 16 vCPUs (AMD EPYC, Intel Xeon).", "HSE06 single point, 4 runs (164 atoms): 594 to 761 s each on 16 vCPUs (AMD EPYC, Intel Xeon)."]}